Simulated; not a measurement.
{"material": "amorphous Ba₀.₈La₀.₂O₁.₁ on Si", "family": "amorphous insulators on silicon, germanium and other cubic channels", "design": {"channel": "Si", "host": "Ba", "guest": "La", "share": 0.2, "nitrogen": 0}, "what": "one cell of amorphous Ba₀.₈La₀.₂O₁.₁", "formula": "Ba32La8O44", "method": "Quenched from the melt with the learned potential PET-MAD, which also gave the vibrations, and relaxed with its cell in r²SCAN (our DFT code). The gap with vibrations is from one snapshot, so its difference from the gap at rest is noisy. A gap is at Γ. It passes over one filled level for every 20 anions, and up to as many empty ones that are spread over fewer than ten atoms. Our DFT code is version 0.2.0, and VASP is version 6.6.1, in our patched build r10. PET-MAD gives forces in two ways, as the gradient of its energy and by a quicker direct prediction, which needn't agree with it. This cell was quenched with the gradient, and the glasses in the method's own check against measurements with the direct forces. The optical permittivity is from r²SCAN in VASP.", "check_against_measurements": {"summary": "This method failed its check, against internal photoemission from one group on 12 channels and photoemission from seven groups on silicon. Between channels, a change in the insulator's conduction edge over the channel's valence edge was 0.68 eV off (root mean square), where 0.5 was allowed and predicting no change gives 0.70. A change of insulator was 0.69 eV off for electrons, against 0.64, and 0.87 for holes, against 0.92. Without silica, both were about twice as far off as predicting no change. Against internal photoemission, the conduction edges of insulators other than silica lay 0.5 eV too low on silicon, on average, and 0.5 eV too high on germanium. Barriers for holes were 0.7 eV too high on average, and Al₂O₃'s and HfO₂'s on silicon 0.9 to 2.3 eV too high. Nine of the alloy channels weren't compared, SiGe among them. The channel's gap, which the barrier for electrons subtracts, is unchecked, as are the density, the permittivity and the bonds.", "properties": {}}, "caveats": ["By our own rule, a cell is partly crystallised if its cations' strongest Bragg peak is over half a perfect crystal's. Glassy ones have 0.15 to 0.4 of it, and some lie between.", "The hybrid's gaps of these glasses can miss those of real films by about 2 eV either way. Silica's is 9.9 eV against a measured 8.9 (Afanas'ev and Stesmans, 2000)."], "quench_ps": 13.8, "partly_crystallised": false, "density_g_cm3": 5.658, "optical_permittivity_zz": 3.827, "gap_ev": {"r2scan": 3.155, "hse06": 4.031, "dielectric_dependent_pbe0": 4.85, "dielectric_dependent_pbe0_with_vibrations": 4.458}, "cations": {"Ba": {"anions_around": 5.125, "median_bond_angstrom": 2.687}, "La": {"anions_around": 5.375, "median_bond_angstrom": 2.412}}, "largest_force_left_ev_angstrom": 0.056, "structure_from_learned_potential": {"lattice_angstrom": [[12.255, 0.0, 0.0], [0.0, 12.255, 0.0], [0.0, 0.0, 12.255]], "sites_fractional": [["Ba", 0.7347, 0.8152, 0.7776], ["O", 0.8851, 0.3204, 0.5103], ["Ba", 0.0915, 0.7607, 0.3113], ["Ba", 0.329, 0.6514, 0.5132], ["O", 0.6915, 0.1064, 0.2919], ["Ba", 0.996, 0.7353, 0.939], ["Ba", 0.0164, 0.9364, 0.5005], ["O", 0.2644, 0.795, 0.9531], ["O", 0.8009, 0.6848, 0.9651], ["Ba", 0.8539, 0.635, 0.1947], ["Ba", 0.3614, 0.0617, 0.1574], ["O", 0.9447, 0.8479, 0.7427], ["Ba", 0.5363, 0.2243, 0.3933], ["La", 0.5891, 0.9202, 0.3099], ["O", 0.7243, 0.7988, 0.2418], ["O", 0.1659, 0.1356, 0.1066], ["O", 0.2521, 0.9017, 0.2239], ["O", 0.4156, 0.1748, 0.5624], ["La", 0.9971, 0.2902, 0.6624], ["Ba", 0.232, 0.2121, 0.9203], ["O", 0.0627, 0.3461, 0.9288], ["Ba", 0.3136, 0.9381, 0.4262], ["La", 0.5444, 0.0326, 0.6072], ["La", 0.9671, 0.0281, 0.7969], ["O", 0.9925, 0.105, 0.6204], ["Ba", 0.2321, 0.1104, 0.6299], ["Ba", 0.7127, 0.4251, 0.5503], ["O", 0.7458, 0.2732, 0.0091], ["La", 0.0847, 0.1508, 0.2786], ["O", 0.0497, 0.6742, 0.1323], ["La", 0.3664, 0.6475, 0.92], ["Ba", 0.9727, 0.6588, 0.6336], ["O", 0.3089, 0.6076, 0.7356], ["O", 0.655, 0.2093, 0.583], ["Ba", 0.5411, 0.5469, 0.3012], ["Ba", 0.8398, 0.9863, 0.1772], ["O", 0.4996, 0.3483, 0.2206], ["Ba", 0.1287, 0.9417, 0.0543], ["O", 0.467, 0.764, 0.3594], ["O", 0.6681, 0.9365, 0.495], ["O", 0.151, 0.022, 0.8335], ["O", 0.0621, 0.467, 0.6093], ["O", 0.4729, 0.472, 0.5027], ["O", 0.7318, 0.508, 0.3549], ["O", 0.9179, 0.1883, 0.195], ["Ba", 0.1088, 0.4644, 0.1033], ["Ba", 0.7781, 0.3345, 0.2245], ["Ba", 0.3064, 0.3878, 0.3466], ["O", 0.2046, 0.2962, 0.7181], ["O", 0.2865, 0.4693, 0.9515], ["O", 0.2567, 0.5815, 0.3346], ["La", 0.9335, 0.2265, 0.0047], ["La", 0.1638, 0.4722, 0.7922], ["O", 0.4787, 0.6052, 0.082], ["O", 0.897, 0.449, 0.1065], ["Ba", 0.679, 0.219, 0.8052], ["O", 0.4546, 0.0533, 0.3339], ["O", 0.8873, 0.2202, 0.8043], ["Ba", 0.623, 0.753, 0.0527], ["O", 0.5433, 0.946, 0.1078], ["O", 0.0108, 0.5745, 0.8301], ["Ba", 0.4564, 0.9571, 0.8843], ["O", 0.1711, 0.8017, 0.5352], ["O", 0.3819, 0.9496, 0.6737], ["O", 0.4413, 0.1728, 0.9683], ["O", 0.6252, 0.0078, 0.776], ["Ba", 0.7403, 0.7274, 0.4499], ["Ba", 0.5512, 0.5984, 0.7129], ["O", 0.1622, 0.076, 0.4359], ["O", 0.5264, 0.7463, 0.8595], ["Ba", 0.6078, 0.1479, 0.0959], ["Ba", 0.8329, 0.4823, 0.912], ["Ba", 0.8051, 0.1231, 0.4757], ["Ba", 0.4207, 0.3471, 0.6638], ["Ba", 0.0005, 0.4644, 0.4113], ["O", 0.9336, 0.0263, 0.9853], ["O", 0.1226, 0.3417, 0.2923], ["O", 0.9937, 0.9613, 0.2949], ["Ba", 0.4794, 0.3956, 0.0114], ["O", 0.7438, 0.6422, 0.6456], ["O", 0.5823, 0.4173, 0.7935], ["Ba", 0.3382, 0.72, 0.1955], ["Ba", 0.2229, 0.8354, 0.7392], ["O", 0.9362, 0.6789, 0.4199]]}, "structure_after_r2scan": {"lattice_angstrom": [[12.631, -0.104, -0.044], [-0.104, 12.154, 0.154], [-0.044, 0.154, 11.874]], "sites_fractional": [["Ba", 0.7302, 0.8437, 0.7579], ["O", 0.8834, 0.3003, 0.4829], ["Ba", 0.1067, 0.7447, 0.3195], ["Ba", 0.3581, 0.6717, 0.5131], ["O", 0.6907, 0.084, 0.2577], ["Ba", 0.9773, 0.7566, 0.9445], ["Ba", 0.9838, 0.9126, 0.5055], ["O", 0.2865, 0.7799, 0.9616], ["O", 0.7945, 0.6839, 0.9608], ["Ba", 0.8387, 0.6353, 0.1939], ["Ba", 0.3757, 0.1172, 0.1941], ["O", 0.9407, 0.8589, 0.737], ["Ba", 0.49, 0.2358, 0.4375], ["La", 0.5833, 0.9181, 0.2998], ["O", 0.7303, 0.8158, 0.2358], ["O", 0.1852, 0.147, 0.1219], ["O", 0.2728, 0.913, 0.2254], ["O", 0.4375, 0.176, 0.6505], ["La", 0.9939, 0.2774, 0.6412], ["Ba", 0.236, 0.2268, 0.927], ["O", 0.0591, 0.3444, 0.9186], ["Ba", 0.2819, 0.9592, 0.422], ["La", 0.5284, 0.0106, 0.6162], ["La", 0.9904, 0.0293, 0.7958], ["O", 0.0294, 0.0921, 0.6049], ["Ba", 0.2429, 0.1166, 0.6347], ["Ba", 0.7212, 0.416, 0.5412], ["O", 0.7391, 0.2637, 0.9985], ["La", 0.0895, 0.1755, 0.2828], ["O", 0.0262, 0.684, 0.1385], ["La", 0.3751, 0.6302, 0.9072], ["Ba", 0.9567, 0.6568, 0.6391], ["O", 0.2923, 0.6086, 0.7251], ["O", 0.6567, 0.2114, 0.5558], ["Ba", 0.5321, 0.5338, 0.3031], ["Ba", 0.8673, 0.9809, 0.1867], ["O", 0.4519, 0.3393, 0.2423], ["Ba", 0.1473, 0.9503, 0.0686], ["O", 0.5067, 0.7432, 0.3643], ["O", 0.698, 0.9148, 0.5501], ["O", 0.1708, 0.0185, 0.8414], ["O", 0.0294, 0.4662, 0.6128], ["O", 0.476, 0.4803, 0.5204], ["O", 0.729, 0.4963, 0.3446], ["O", 0.9233, 0.189, 0.1866], ["Ba", 0.0834, 0.4815, 0.0873], ["Ba", 0.7686, 0.313, 0.2159], ["Ba", 0.2812, 0.401, 0.3556], ["O", 0.1889, 0.2991, 0.7038], ["O", 0.3132, 0.4365, 0.9131], ["O", 0.2697, 0.6134, 0.3376], ["La", 0.9219, 0.2301, 0.9909], ["La", 0.1495, 0.4738, 0.7805], ["O", 0.487, 0.5911, 0.0755], ["O", 0.8854, 0.4476, 0.0965], ["Ba", 0.669, 0.219, 0.7789], ["O", 0.4783, 0.0276, 0.4202], ["O", 0.884, 0.2015, 0.7837], ["Ba", 0.6204, 0.7467, 0.0392], ["O", 0.5138, 0.9203, 0.1174], ["O", 0.02, 0.5902, 0.8452], ["Ba", 0.4211, 0.9468, 0.8944], ["O", 0.1527, 0.8173, 0.5314], ["O", 0.3714, 0.9224, 0.6573], ["O", 0.4421, 0.1647, 0.9951], ["O", 0.6128, 0.0067, 0.8108], ["Ba", 0.7277, 0.7253, 0.4464], ["Ba", 0.5734, 0.5965, 0.7042], ["O", 0.2546, 0.1733, 0.3961], ["O", 0.5226, 0.7401, 0.8478], ["Ba", 0.6266, 0.086, 0.0361], ["Ba", 0.822, 0.491, 0.8983], ["Ba", 0.7841, 0.1087, 0.4602], ["Ba", 0.4042, 0.3725, 0.7025], ["Ba", 0.9711, 0.4701, 0.398], ["O", 0.9423, 0.023, 0.9853], ["O", 0.1028, 0.3743, 0.2797], ["O", 0.0333, 0.9825, 0.3095], ["Ba", 0.4937, 0.3779, 0.0217], ["O", 0.7569, 0.6212, 0.6434], ["O", 0.5897, 0.4179, 0.7997], ["Ba", 0.3637, 0.7428, 0.1837], ["Ba", 0.2104, 0.8172, 0.735], ["O", 0.9281, 0.6878, 0.4156]]}, "run_times": ["r²SCAN and HSE06 on the channel's crystal in our DFT code (8 atoms): 26 s on 16 vCPUs (Intel Xeon).", "melt and quench of the insulator on the channel with PET-MAD, 10 runs (209 atoms): 511 to 1,173 s each on 16 vCPUs (AMD EPYC, Intel Xeon).", "r²SCAN relaxation of the stack in our DFT code, 10 runs (209 atoms): 166 to 552 s each on 16 vCPUs (AMD EPYC, Intel Xeon).", "melt, quench and vibrations of the glass with PET-MAD, on its energy's gradient, 6 runs (84 atoms): 1,985 to 2,162 s each on 4 vCPUs (AMD EPYC).", "r²SCAN relaxation of the glass in our DFT code, 6 runs (84 atoms): 263 to 929 s each on 16 vCPUs (AMD EPYC, Intel Xeon).", "levels of the glass in our DFT code, once with HSE06 and twice with dielectric-dependent PBE0, 6 runs (84 atoms): 376 to 564 s each on 16 vCPUs (Intel Xeon)."]}